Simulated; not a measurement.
{"formula": "SrZr4(PO4)6", "space_group": "R-3", "property": "point defect", "of": {"defect": "Zr vacancy", "site": ["Zr", "6c", 0, 0, 0.1496]}, "method": {"name": "r²SCAN supercell at one k-point, searched from several starting structures in PBEsol, corrected for its size, and set against HSE06's band edges", "program": "VASP 6.6.1, with our DFT code for the band edges and the permittivity, and pydefect 0.10.1 for the correction"}, "notes": ["Only the nearest neighbours are listed, so longer bonds may be left out.", "The remaining notes are on the crystal's structure and ground state.", "The gap in r²SCAN is typically 20 to 30% too narrow, by our tests."], "caution": "Some of these results are doubtful; see the notes after them.", "structure": {"cell": {"a": 8.738, "c": 23.458}, "sites": [["Sr", "3a", 0, 0, 0], ["Zr", "6c", 0, 0, 0.1496], ["Zr", "6c", 0, 0, 0.3559], ["P", "18f", 0.0083, 0.2907, 0.7476], ["O", "18f", 0.0025, 0.1822, 0.0881], ["O", "18f", 0.0035, 0.8086, 0.1972], ["O", "18f", 0.0568, 0.2201, 0.4029], ["O", "18f", 0.0652, 0.2187, 0.6975]], "relaxed_in": "r²SCAN", "starting_structure": "a calculated one from the Materials Project"}, "values": {"stable_charges": null, "transition_levels": null, "formation_energy_with_fermi_level_at_valence_band_top_eV": null, "formation_energy_with_fermi_level_in_mid_gap_eV": null}, "ground_state": {"method": "r²SCAN", "program": "our DFT code", "energy_above_hull_meV_per_atom": 0, "magnetic_order": "none"}, "notes_on_the_results": {"notes": ["Charges from +4 to −4 were calculated, in a supercell of 105 atoms whose images lie 9.3 Å apart. There, at one mean-value k-point, away from Γ, VASP relaxed 67 defect structures with PBEsol, and then, with r²SCAN, the best at each charge that the defect held. A relaxation stops, often at its first step in the second functional, once it is predicted to gain under 4 meV more in the first or 8 meV in the second, and that gain is counted. One that runs out of steps may have up to 50 meV left. The size correction (after Kumagai and Oba) uses a static permittivity of 8.9 to 11.9 by axis. Of two sites it is on the one that is lowest at a charge of −4, by 1.47 eV in PBEsol. Its other charges were started only there, and on another site its levels may differ.", "The band edges are HSE06's, by our DFT code, 6.4 eV apart. Aligned by the mean electrostatic potential, HSE06's valence-band top lies 0.81 eV below r²SCAN's, and its conduction-band bottom 0.39 eV above r²SCAN's, whose gap is 5.21 eV with the supercell's settings. Unless it is said below, a deep level stays put while those edges move, so its depth changes by that edge's shift.", "The defect's levels aren't settled, since at a charge of +1 and −2 a run didn't finish or didn't settle, and at a charge of +2 the whole cell rearranged.", "The study goes on without counting those runs of the defect, so none of the numbers below is settled. As the Fermi level rises through the gap, the defect's charge goes from +3 to +1, then 0, then −1, then −3, then −4. (+3/+1) lies 0.86 eV above the valence-band top and 5.55 eV below the conduction-band bottom. It takes more than one electron at once, but there the charge +2 lies 0.09 eV higher, so near that a negative U isn't shown. (+1/0) lies 1.46 eV above the valence-band top and 4.95 eV below the conduction-band bottom. (0/−1) lies 2.11 eV above the valence-band top and 4.30 eV below the conduction-band bottom. (−1/−3) lies 2.23 eV above the valence-band top and 4.18 eV below the conduction-band bottom. It takes more than one electron at once (negative U), and there the charge −2 lies 0.17 eV higher. (−3/−4) lies 2.62 eV above the valence-band top and 3.79 eV below the conduction-band bottom.", "At a charge of −4, one O atom nearby moves 1.2 Å away from the site, and then has 1 P at 1.52 Å and 1 Zr at 2.15 Å, while 4 other O atoms move 0.7 to 1.2 Å. At a charge of −3, with one unpaired electron and 58% of the atoms' spin on two O, one O atom nearby moves 1.2 Å away from the site, and then has 1 P at 1.53 Å and 1 Zr at 2.17 Å, while 4 other O atoms move 0.7 to 1.2 Å. At a charge of −1, with one unpaired electron and 73% of the atoms' spin on one O, one O atom nearby moves 1.4 Å, and then has 1 O at 1.50 Å and 1 P at 1.66 Å, while 2 other O atoms move 0.8 to 1.0 Å. At a charge of 0, one O atom nearby moves 1.8 Å, and then has 2 O at 1.43 to 1.48 Å. At a charge of +1, with one unpaired electron and 69% of the atoms' spin on three O, one O atom nearby moves 1.8 Å, and then has 2 O at 1.43 to 1.47 Å.", "Formation energy, not settled: 4.56 eV with the Fermi level in mid-gap (5.00 eV at the valence-band top and −8.26 eV at the conduction-band bottom), under the conditions of growth that favour the defect most, with a chemical potential, counted from the element at 0 K, of −9.75 eV for Zr, in equilibrium with O₂ gas at 1000 K and 1 bar, solid ZrP₂O₇ (structure by analogy) and solid Sr₂P₂O₇ from the Materials Project. Under the conditions that favour it least, it costs 5.64 eV more. Where the energy is below zero, the defect would form until it had moved the Fermi level.", "At a charge of −3 the defect can capture an electron from the conduction-band bottom, which frees 3.79 eV. Its luminescence isn't settled, since its levels aren't, so these numbers are only for information. The atoms then move, by 2.3 amu^½ Å in mass-weighted distance, and give 0.83 eV to phonons, so the emission peaks at 2.97 eV. Of that relaxation, 0.37 eV is the correction for the cell's size, mostly for the ions' polarisation beyond it. The motion and its forces are only those within the cell. By the forces that set off that motion, the phonons' mean energy is 102 meV, and so the Huang–Rhys factor is 8.1. That makes the band 0.68 eV wide at half its height in the cold, and 0.70 eV at 300 K. The two states' parabolas cross 2.7 eV up, which is the classical barrier to capture without light. Any error in HSE06's gap passes into these energies.", "At a charge of +4, +2, +1, 0, −1 and −2 at least one starting structure didn't settle, or rearranged the whole cell, and is left out. At a charge of −2 or above, the vacancy's holes can bond the anions around it in many ways. So further starting structures brought those anions together, or moved one towards the empty site. The most promising new structures, if any, were also relaxed in r²SCAN, and count where it finds them clearly lower. A still lower one isn't ruled out.", "These further numbers aren't settled. Another state at a charge of +2 isn't counted, since the whole cell rearranged. If it is counted, then by r²SCAN's own states, at +4, +3, +2, +1, 0, −1, −2, −3 and −4, (+3/+2) lies 0.83 eV above the valence-band top, and (+2/+1) lies 0.89 eV above the valence-band top."], "on_the_method": {"known_error": "This sort of defect wasn't checked systematically, but donors' levels deeper than 0.1 eV were 0.4 eV from measured ones on average, and anion vacancies' 0.6 eV; formation energies were 0.5 eV off for Schottky and Frenkel pairs, nearly all in halides, and a like calculation of neutral oxygen vacancies was 0.8 eV off."}}, "run_times": {"this_property": ["Our DFT code, r²SCAN single point (35 atoms, 25 k-points): 13 s on 4 vCPUs (AMD EPYC).", "Our DFT code, HSE06 single point with band energies (35 atoms, 16 k-points, bands at 1 k-point): 96 s on 16 vCPUs (AMD EPYC).", "Our DFT code, r²SCAN single point with band energies (35 atoms, 50 k-points, bands at 4 k-points): 13 s on 16 vCPUs (AMD EPYC).", "Our DFT code, r²SCAN DFPT Γ-point phonons, permittivity and Born charges with their ground state (35 atoms, 25 k-points, further k-points of its own for the field's response): 83 s on 16 vCPUs (AMD EPYC).", "pydefect, finite-size charge corrections, 59 runs: 2 to 8 s each on 4 vCPUs, summing to 2.9 min.", "Its runs, timed or not, include those on the perfect crystal, and any on an element, but not those behind its hull of competing phases."]}}